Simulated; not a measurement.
{"formula": "MgGeN2", "space_group": "I-42d", "property": "point defect", "of": {"defect": "C on N's site"}, "method": {"name": "HSE06 supercell at one k-point, with the atoms held where r²SCAN left them after a search in PBEsol, and corrected for its size", "program": "VASP 6.6.1, with our DFT code for the band gap and the permittivities, and pydefect 0.10.1 for the correction"}, "notes": ["Charges from +3 to −1 were calculated, in a supercell of 80 atoms whose images lie 9.8 Å apart. There, at one mean-value k-point, away from Γ, VASP relaxed 19 defect structures with PBEsol, and then, with r²SCAN, the best at each charge that the defect held. A relaxation stops, often at its first step in the second functional, once it is predicted to gain under 4 meV more in the first or 8 meV in the second, and that gain is counted. One that runs out of steps may have up to 50 meV left. The size correction (after Kumagai and Oba) uses a static permittivity of 8.3 to 9.7 by axis.", "The remaining notes are on the crystal's structure and ground state.", "The gap in r²SCAN is typically 20 to 30% too narrow, by our tests."], "caution": "Some of these results are doubtful; see the notes after them.", "values": {"host_band_gap_eV": 3.96, "stable_charges": [3, 1, 0, -1], "transition_levels": [{"charges": "+3/+1", "above_valence_band_eV": 0.5, "below_conduction_band_eV": 3.46}, {"charges": "+1/0", "above_valence_band_eV": 0.51, "below_conduction_band_eV": 3.45}, {"charges": "0/-1", "above_valence_band_eV": 2.01, "below_conduction_band_eV": 1.95}]}, "structure": {"cell": {"a": 4.681, "c": 8.559}, "sites": [["Mg", "4a", 0, 0, 0], ["Ge", "4b", 0, 0, 0.5], ["N", "8d", 0.2889, 0.25, 0.125]], "relaxed_in": "r²SCAN", "starting_structure": "a calculated one from the Alexandria database"}, "ground_state": {"method": "r²SCAN", "program": "our DFT code", "energy_above_hull_meV_per_atom": 27, "magnetic_order": "none"}, "notes_on_the_results": {"notes": ["VASP then ran HSE06 on five of the defect's structures and on the perfect cell, with the atoms held. Those are the states that were stable in r²SCAN or might become so, and the hybrid hasn't tested any other charge. The valence-band top is the perfect cell's highest level, moved by r²SCAN's step from its k-point to the true top, and the gap of 4.0 eV is HSE06's by our DFT code.", "As the Fermi level rises through the gap, the defect's charge goes from +3 to +1, then 0, then −1. (+3/+1) lies 0.50 eV above the valence-band top and 3.46 eV below the conduction-band bottom. It takes more than one electron at once (negative U), and there the charge +2 lies 0.35 eV higher. (+1/0) lies 0.51 eV above the valence-band top and 3.45 eV below the conduction-band bottom. (0/−1) lies 2.01 eV above the valence-band top and 1.95 eV below the conduction-band bottom.", "Counting from the valence-band top, the study from r²SCAN's energies, in the same gap, has (+3/+1) at 0.39 eV; (+1/0) at 0.66 eV; (0/−1) at 2.07 eV.", "At a charge of −1, it has 2 Ge at 1.87 Å and 2 Mg at 2.09 Å, where N had 2 Ge at 1.87 Å and 2 Mg at 2.08 Å. At a charge of 0, with one unpaired electron and 65% of the atoms' spin on one C, it has 2 Ge at 1.92 Å and 2 Mg at 2.17 Å, where N had 2 Ge at 1.87 Å and 2 Mg at 2.08 Å. At a charge of +1, with two unpaired electrons and 58% of the atoms' spin on one C, it has 2 Ge at 1.96 Å and 2 Mg at 2.26 Å, where N had 2 Ge at 1.87 Å and 2 Mg at 2.08 Å. At a charge of +3, it has 1 N at 1.20 Å, where N had 2 Ge at 1.87 Å and 2 Mg at 2.08 Å (of which 2 Mg are now 2.68 to 3.45 Å away and 2 Ge are now 2.07 to 4.16 Å away), and lies 2.3 Å off the site, and one Ge atom has moved 0.7 Å off its site.", "At a charge of +3, HSE06 leaves a force of 1.8 eV/Å, net of any in the perfect cell, on an atom, so that state might gain up to some tenths of an eV by relaxing.", "Each charge's spin was chosen at a k-point that splits degenerate levels, and in PBEsol unless another came close there, so a higher one may be the true one. At a charge of +3 it has moved so far that it is really an interstitial beside a vacancy. Only the nearest neighbours are listed, so longer bonds may be left out.", "HSE06 often makes so wide a gap too narrow, by a few tenths of an eV or, in the widest, by over 2 eV, so levels may lie further from one edge or both than is given, and one just inside the true gap may be missed.", "The remaining notes are on the crystal's structure and ground state.", "The crystal lies 27 meV per atom above another structure of this formula, one from the Materials Project in space group Pna2_1."], "on_the_method": {"known_error": "Only two deep acceptors' levels were checked, which were 0.06 and 0.13 eV deeper than measured."}}, "run_times": {"this_property": ["Our DFT code, r²SCAN single point (8 atoms, 5×5×5 k-mesh): 5 s on 4 vCPUs (AMD EPYC).", "Our DFT code, HSE06 single point with band energies (8 atoms, 75 k-points, bands at 2 k-points): 18 s on 16 vCPUs (AMD EPYC).", "Our DFT code, r²SCAN single point with band energies (8 atoms, 6×6×6 k-mesh, bands at 4 k-points): 6 s on 4 vCPUs (AMD EPYC).", "Our DFT code, r²SCAN DFPT Γ-point phonons, permittivity and Born charges with their ground state (8 atoms, 5×5×5 k-mesh, further k-points of its own for the field's response): 35 s on 4 vCPUs (AMD EPYC).", "pydefect, finite-size charge corrections, 25 runs: 2 to 3 s each on 4 vCPUs, summing to 60 s.", "Its runs, timed or not, include those on the perfect crystal, and the semilocal search for the defect's structures."]}}